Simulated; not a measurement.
{"step": "Si–O + H₂ → Si–H + H–O", "site": "one of the stack's own Si–O bonds", "place": "0.0 Å into the Si from interface 1, the upper (001) face of Si under Al₂O₃", "stack": "Al₂O₃ on Si(001)", "series": ["the reactions of one bond (at Si102–O107, one of the stack's own Si–O bonds) in a stack of Al₂O₃ on Si(001), by the reagent", "the step X–Y + H₂ → X–H + H–Y (X and Y are the bond's own atoms), at the bonds of one interface in a stack of Al₂O₃ on Si(001), at interface 1, the upper (001) face of Si under Al₂O₃"], "model": "The clean cell has 255 atoms and is 10.9 × 10.9 Å in the plane. It repeats 17 Å of Si and 15 Å of amorphous Al₂O₃, with no vacuum. The cell is a periodic stack of 17 Å of Si(001), at its own r²SCAN lattice in the plane, and 15 Å of amorphous Al₂O₃, of about 3.2 g/cm³. The channel's two faces have 24 Si–O and 4 Si–H bonds, and 2 Si–Si between their own atoms. The film has just enough oxygen to close every shell. The learned potentials NEP89 and PET-MAD melted the film and cooled it over about 110 ps, with restraints that kept the faces' chosen bonds, the layers and a small dipole, and kept it from crystallising. It was chosen from several such quenches for a clean gap and a weak field in the channel, in r²SCAN. r²SCAN made and undid 12 defects in it, to let it settle, and relaxed its atoms and its period. A real interface has many local structures, and this is only one model. The disorder of so small a cell leaves a built-in field of about 0.7 V/nm in the film, in HSE06, which shifts its levels with depth.", "method": "Plane-wave PAW DFT in our DFT code, with waves that fade out about a cutoff of 510 eV and end at 561, the one k-point (¼, ¼, ¼) and 0.01 eV of Gaussian smearing. A model of springs sketched routes for this step, with its possible partners and the sides from which they meet. A learned potential followed those, and proposed 2 routes. The meta-GGA r²SCAN took a single point at each one's top, and relaxed the ends of each, with all atoms free in a fixed lattice. It ran a climbing-image nudged elastic band of five inner images on 1 of them. The screened hybrid HSE06 then relaxed that route's ends and band again. The values in the double range-separated hybrid HISS are single points on HSE06's structures. The values in r²SCAN+rVV10 and the GGA RPBE are single points on r²SCAN's structures. The periodic images of each stage's fitted dipole are removed by this study's own model of layered dielectrics. Every functional's start, top and end were solved with a search for lower electronic states. This is one step at one site of one model, and another mechanism can be lower. The energies have no vibrations, tunnelling or temperature.", "known_errors": "Against 10 measured activation energies of H₂'s reaction with dangling bonds and of the H's loss, with zero-point terms, HSE06 was 0.35 eV off on average (16% of their size). That missed our marks, but beat predicting no change between like cases. The others' mean misses were: HISS 0.36 eV (17%), r²SCAN 0.39 eV (18%). At the Si and Ge of a channel, its barriers counted from H₂ in the gas were on average 0.33 eV too low (21%), and its energies to free an H atom 0.48 eV too high (18%). Some of the measured barriers count from H₂ dissolved in the oxide, which could move that first error by 0.1 eV (6%) either way. Those are all in Si, SiGe, SiC or SiO₂, and no other material's, passivant's or step's energy was checked. In 162 cases drawn at random, a wider search from another seed found a top over 0.1 eV lower in r²SCAN for 11, by up to 1.05 eV (65% of its barrier). In 124 cases, VASP's r²SCAN barrier on the same structures differed by 0.01 eV on average (0.9%).", "conventions": "The reaction energy is the end's less the start's. Each is this route's own local minimum, with the reactants or the products side by side, and their lowest form can lie well under it. Atoms keep their numbers in the clean stack, but for added ones and the site's own H, which follow those, and z runs across the layers. Each near atom is given in one periodic image, so a bond may cross the cell's edge. An IAO charge is an atom's charge in our DFT code's intrinsic atomic orbitals.", "bonds_in_HSE06": {"broken": ["Si102–O107", "H256–H257"], "formed": ["Si102–H256", "O107–H257"]}, "barrier_eV": {"HSE06": 2.38, "HISS": 2.53, "r²SCAN": 2.37, "r²SCAN+rVV10": 2.38, "RPBE": 2.28}, "reverse_barrier_eV": {"HSE06": 0.63, "HISS": 0.72, "r²SCAN": 0.53, "r²SCAN+rVV10": 0.52, "RPBE": 0.42}, "reaction_energy_eV": {"HSE06": 1.75, "HISS": 1.81, "r²SCAN": 1.85, "r²SCAN+rVV10": 1.85, "RPBE": 1.86}, "eV over the neutral site alone and H₂ in the gas": {"start": {"HSE06": 0.21, "HISS": 0.16, "r²SCAN": 0.13, "r²SCAN+rVV10": 0.02, "RPBE": 0.48}, "top": {"HSE06": 2.58, "HISS": 2.69, "r²SCAN": 2.5, "r²SCAN+rVV10": 2.4, "RPBE": 2.76}, "end": {"HSE06": 1.96, "HISS": 1.97, "r²SCAN": 1.98, "r²SCAN+rVV10": 1.87, "RPBE": 2.34}}, "agreement_of_the_functionals": {"spread_of_the_barrier": "0.25 eV, or 11% of HSE06's barrier", "all_give_the_reaction_energy_one_sign": true}, "paths": {"HSE06": {"distance_along_it_angstrom": [0.0, 0.95, 1.57, 2.87, 4.17, 5.83, 7.12], "uncorrected_energy_eV": [0.0, 0.03, 0.1, 1.31, 2.38, 1.89, 1.75], "lengths_angstrom": {"Si102–O107": [1.73, 1.73, 1.74, 2.1, 2.8, 3.0, 2.83], "Si102–H256": [3.22, 3.2, 2.84, 2.33, 1.76, 1.52, 1.51], "O107–H257": [2.83, 2.79, 2.5, 1.86, 1.45, 0.99, 0.96], "H256–H257": [0.75, 0.74, 0.74, 0.75, 0.84, 1.33, 2.38]}}, "r²SCAN": {"distance_along_it_angstrom": [0.0, 1.04, 2.85, 4.13, 5.18, 6.03, 7.14], "uncorrected_energy_eV": [0.0, 0.01, 1.43, 2.37, 2.03, 1.97, 1.85], "lengths_angstrom": {"Si102–O107": [1.73, 1.74, 2.25, 2.82, 2.99, 3.02, 2.87], "Si102–H256": [3.2, 3.23, 2.39, 1.75, 1.53, 1.51, 1.5], "O107–H257": [2.83, 2.74, 1.89, 1.44, 1.03, 0.98, 0.96], "H256–H257": [0.75, 0.74, 0.74, 0.84, 1.16, 1.43, 2.39]}}}, "hydrogen's_vibrations_in_r²SCAN": {"moving_atoms_with_all_others_held": ["H256", "H257"], "harmonic_modes_per_cm": {"start": [200, 309, 369, 434, 512, 4323], "top": ["479i", 610, 950, 1080, 1354, 2882], "end": [362, 583, 934, 1025, 1982, 3611], "H₂ in the gas": [4437]}, "zero_point_energy_to_add_eV": {"barrier": {"H": 0.045, "D": 0.032}, "top_over_H₂_in_the_gas": {"H": 0.15, "D": 0.11}, "reverse_barrier": {"H": -0.1, "D": -0.071}, "reaction_energy": {"H": 0.146, "D": 0.103}}}, "rates": {"about": "Estimates as (kT/h) exp(−barrier/kT), with any zero-point term above, and with no entropy or tunnelling. They are for atoms that already lie as at that end, so the supply of a reactant isn't in them. A barrier under 0.15 eV has none, nor has a path with no top between its ends, or an end that is held or that lies over a dip. The isotope ratio is from the harmonic partition functions of the modes above. An error of 0.1 eV is a factor of 18 at 125 °C, and of 6 at 400 °C.", "forward at 125 °C": {"log10_per_second": {"HSE06": -17.8, "HISS": -19.7, "r²SCAN": -17.7, "r²SCAN+rVV10": -17.8, "RPBE": -16.5}, "spread_in_decades": 3.2, "rate_over_that_with_D_for_every_moving_H": 1.4}, "forward at 400 °C": {"log10_per_second": {"HSE06": -5.0, "HISS": -6.1, "r²SCAN": -4.9, "r²SCAN+rVV10": -5.0, "RPBE": -4.3}, "spread_in_decades": 1.8, "rate_over_that_with_D_for_every_moving_H": 1.6}, "reverse at 125 °C": {"log10_per_second": {"HSE06": 6.2, "HISS": 5.1, "r²SCAN": 7.5, "r²SCAN+rVV10": 7.6, "RPBE": 8.9}, "spread_in_decades": 3.8, "rate_over_that_with_D_for_every_moving_H": 2.8}, "reverse at 400 °C": {"log10_per_second": {"HSE06": 9.2, "HISS": 8.5, "r²SCAN": 9.9, "r²SCAN+rVV10": 10.0, "RPBE": 10.8}, "spread_in_decades": 2.3, "rate_over_that_with_D_for_every_moving_H": 2.0}}, "electrons_in_HSE06": {"gap of Si, eV": 1.13, "start": {"iao_charges": {"H256": 0.05, "H257": -0.04, "Si102": 1.05, "O107": -0.85}}, "top": {"iao_charges": {"H256": -0.03, "H257": 0.16, "Si102": 0.89, "O107": -0.89}}, "end": {"iao_charges": {"H256": -0.19, "H257": 0.41, "Si102": 0.74, "O107": -0.74}}}, "ends_in_HSE06": {"start": [{"atom": "H256", "bonds_angstrom": {"H257": 0.747}}, {"atom": "H257", "bonds_angstrom": {"H256": 0.747}}, {"atom": "Si102", "bonds_angstrom": {"O113": 1.593, "O107": 1.73, "Si93": 2.388, "Si94": 2.418}, "bond_angles_degrees": [100.2, 100.3, 100.4, 112.9, 114.9, 127.4]}, {"atom": "O107", "bonds_angstrom": {"Si101": 1.718, "Si102": 1.73, "Al202": 1.963}, "bond_angles_degrees": [96.9, 115.9, 144.3]}], "end": [{"atom": "H256", "bonds_angstrom": {"Si102": 1.508}}, {"atom": "H257", "bonds_angstrom": {"O107": 0.961}}, {"atom": "Si102", "bonds_angstrom": {"H256": 1.508, "O113": 1.603, "Si93": 2.314, "Si94": 2.432}, "bond_angles_degrees": [82.8, 96.6, 103.6, 112.2, 124.1, 125.9]}, {"atom": "O107", "bonds_angstrom": {"H257": 0.961, "Si101": 1.742, "Al202": 1.801}, "bond_angles_degrees": [111.2, 123.5, 124.1]}]}, "near_atoms_in_HSE06_angstrom": {"start": {"H257": [-1.92, 0.84, 0.37], "H256": [-1.57, 1.23, 0.89], "O107": [0.41, -0.76, 0.21], "Si102": [1.38, 0.6, -0.24], "Si101": [-0.97, -1.69, -0.2], "O113": [1.71, 1.22, 1.19], "Al202": [0.45, -1.24, 2.12], "O183": [0.01, 0.18, 3.02], "Si90": [-2.48, -0.66, -1.74], "O112": [-1.37, -1.76, 1.43], "Si93": [0.25, 2.08, -1.74], "Si85": [-1.13, 0.75, -3.11], "Si94": [2.92, -0.46, -1.78], "Al161": [1.07, 1.64, 2.87], "H114": [-1.64, 3.34, 0.51], "O245": [2.21, -1.51, 2.33], "Si95": [0.2, -3.32, -1.59], "O233": [-1.18, 2.59, 2.57], "Si86": [1.58, -1.97, -3.03], "Si103": [-0.87, 3.82, -0.64], "O234": [0.34, -2.85, 3.03], "Si98": [-4.43, 0.15, -0.74], "O109": [-4.43, 0.23, 0.93], "Al219": [-2.69, 2.31, 3.32], "Al249": [2.07, -3.38, 2.65], "H108": [4.46, -1.81, 0.53], "O115": [1.96, -4.23, 1.1], "Si97": [4.77, -1.52, -0.9], "Si104": [1.42, -4.88, -0.27], "O238": [-4.09, 2.54, 2.33]}, "top, those over 0.1 Å from the start": {"H257": [0.0, 0.0, 0.0], "H256": [-0.22, 0.73, -0.35], "O107": [0.3, -1.34, 0.45], "Si102": [1.51, 1.04, -0.4], "Si101": [-1.15, -1.99, -0.04], "Al202": [0.56, -1.3, 2.2], "Si90": [-2.42, -0.68, -1.66], "O112": [-1.89, -1.95, 1.42], "Si93": [0.35, 2.32, -1.97], "H114": [-1.57, 3.08, 0.38], "O245": [2.27, -1.58, 2.43], "Si95": [0.11, -3.41, -1.57]}, "end, those over 0.1 Å from the start": {"H257": [1.36, -1.81, 0.08], "H256": [0.11, 0.05, -0.74], "O107": [0.54, -1.65, 0.56], "Si102": [1.32, 0.88, -0.44], "Si101": [-1.05, -1.94, -0.1], "O113": [1.51, 1.14, 1.13], "Al202": [0.47, -1.36, 2.33], "Si90": [-2.39, -0.62, -1.66], "O112": [-1.57, -1.79, 1.48], "Si93": [0.34, 2.34, -1.95], "Al161": [0.98, 1.6, 2.83], "H114": [-1.58, 3.16, 0.4], "O245": [2.21, -1.59, 2.5], "Si95": [0.14, -3.41, -1.65], "O234": [0.3, -2.95, 3.13], "Al249": [2.07, -3.47, 2.72]}}, "run_times": ["r²SCAN relaxation in our DFT code (255 atoms): 63 s on 16 vCPUs (AMD EPYC).", "r²SCAN single point with a search for lower states in our DFT code, 4 runs (255 to 257 atoms): 123 to 316 s each on 16 vCPUs (AMD EPYC, AMD EPYC 9755, Intel Xeon).", "sketches of the reaction's routes from a model of springs: 3 s on 2 vCPUs (Intel Xeon).", "searches for saddles and their ends with a learned potential, and not DFT (257 atoms): 30 s on one shared H100.", "r²SCAN single point in our DFT code, 2 runs (257 atoms): 53 to 65 s each on 16 vCPUs (AMD EPYC, Intel Xeon).", "r²SCAN relaxation of a reaction's end in our DFT code, 4 runs (257 atoms): 68 to 247 s each on 16 vCPUs (AMD EPYC, AMD EPYC 9755, Intel Xeon).", "r²SCAN elastic band in our DFT code (257 atoms): 862 s on 16 vCPUs (AMD EPYC).", "HSE06 relaxation in our DFT code (255 atoms): 289 s on 16 vCPUs (AMD EPYC).", "HSE06 single point with a search for lower states in our DFT code (255 atoms): 433 s on 32 vCPUs (AMD EPYC).", "HSE06 relaxation of a reaction's end in our DFT code, 2 runs (257 atoms): 293 to 355 s each on 16 vCPUs (AMD EPYC).", "HSE06 elastic band in our DFT code (257 atoms): 3,691 s on 32 vCPUs (Intel Xeon).", "HSE06 single point with a search for lower states in our DFT code, 3 runs (257 atoms): 33 s each on one H100.", "HISS single point with a search for lower states in our DFT code, 3 runs (257 atoms): 47 to 50 s each on one H100.", "HISS single point with a search for lower states in our DFT code (255 atoms): 512 s on 32 vCPUs (AMD EPYC).", "RPBE single point with a search for lower states in our DFT code, 4 runs (255 to 257 atoms): 92 to 220 s each on 16 vCPUs (Intel Xeon, Intel Xeon 6975P-C).", "r²SCAN+rVV10 single point with a search for lower states in our DFT code, 4 runs (255 to 257 atoms): 93 to 345 s each on 16 vCPUs (AMD EPYC, Intel Xeon).", "r²SCAN displacements of hydrogen in our DFT code, 3 runs (257 atoms): 383 to 671 s each on 16 vCPUs (Intel Xeon)."]}